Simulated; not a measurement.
{"formula": "Ag3SbTe3", "space_group": "R-3", "property": "electric field gradients and quadrupole couplings", "method": {"name": "r²SCAN+rVV10", "program": "dft", "known_error": "In our tests on 74 crystals, 83 quadrupole couplings of various elements lay typically 10% from the measured ones, and within 25% four times in five, though small ones can be far off."}, "notes": ["The gradients are for atoms at rest. Vzz is the tensor's principal value of largest size. A coupling is the size of eQVzz/h, for the isotope's tabulated quadrupole moment Q (Stone, IAEA, INDC(NDS)-0833, 2021).", "Spin–orbit coupling is left out, which can move the gradients at and beside Sb and Te. In our tests it moved some heavy elements' by next to nothing, and Bi's in Bi₂Se₃ by over half.", "The remaining notes are on the crystal's structure and ground state.", "r²SCAN+rVV10 puts Cu's and Ag's filled d levels too high, so such a compound's gap is typically 0.6 to 1.1 eV too narrow, and can close."], "caution": "Some of these results are doubtful; see the notes after them.", "structure": {"cell": {"a": 7.657, "c": 22.46}, "sites": [["Ag", "18f", 0.0087, 0.3643, 0.3655], ["Sb", "6c", 0, 0, 0.1686], ["Te", "18f", 0.0008, 0.68, 0.4273]], "relaxed_in": "r²SCAN+rVV10", "starting_structure": "a calculated one from the Alexandria database"}, "values": {"sites": {"Ag": {"Vzz_1e21_V_per_m2": -4.81, "asymmetry": 0.84}, "Sb": {"Vzz_1e21_V_per_m2": 0.52, "asymmetry": 0.0, "Vzz_axis": "along c", "isotope": "121Sb", "quadrupole_coupling_size_MHz": 6.88, "highest_NQR_line_MHz": 2.06}, "Te": {"Vzz_1e21_V_per_m2": -17.2, "asymmetry": 0.23}}}, "ground_state": {"method": "r²SCAN+rVV10", "program": "dft", "energy_above_hull_meV_per_atom": 36, "magnetic_order": "none"}, "notes_on_the_results": {"notes": ["By Löwdin's projections, Sb's p orbital along the axis of Vzz holds 0.90 electrons, and the two across it 0.89 each on average. These counts move charge from anions to cations, so they compare only between sites with like neighbours, and to about 0.03 electron. In our tests an imbalance of under 0.2 electron followed the gradient poorly.", "Where the asymmetry is near 1, Vzz's sign and axis say little."]}, "run_times": {"this_property": ["r²SCAN+rVV10 single point with electric field gradients (14 atoms, 100 k-points): 11 s on 16 vCPUs (AMD EPYC).", "r²SCAN+rVV10 single point (14 atoms, 100 k-points): 19 s on 16 vCPUs (AMD EPYC).", "Together these used 8.0 vCPU-minutes."]}}